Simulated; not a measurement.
{"formula": "La2PdZn3", "space_group": "Fmmm", "property": "relaxed structure and formation energy", "method": {"name": "r²SCAN", "program": "dft", "known_error": "On alloys and other crystals with few anions or none in our tests, it missed measured formation enthalpies by 0.05 eV per atom and volumes by 1.5% on average. Its competing phases and elements may have used any of our builds. Put on one zero, their energies agreed within 0.13 meV per atom in nine of ten, but about one magnetic run in fifty ended in another state."}, "notes": ["A learned potential took the relaxation's first steps, and DFT finished it. No distortion of lower symmetry was looked for, except any that an order of spins or orbitals brings, so the crystal may be unstable against one.", "The hull is built from a list of measured and predicted phases of these elements, in the same method. Most of those were relaxed by a learned potential and then loosely by DFT, which in a few left the potential's cell as it was.", "In our tests the cohesive energies of 22 transition metals missed by 0.4 eV per atom on average, and a compound carries its elements' errors in proportion.", "The states at the Fermi level are averaged over about 0.1 eV.", "A label such as La1 counts that element's sites, in the structure's order.", "The formation energy is relative to double hcp La, fcc Pd (ferromagnetic in r²SCAN, unlike the real metal; the moments lower that metal by about 10 meV per Pd atom) and hcp Zn."], "structure": {"cell": {"a": 7.663, "b": 9.074, "c": 15.627}, "sites": [["La", "8f", 0.25, 0.25, 0.25], ["La", "8g", 0.2399, 0, 0], ["Pd", "8i", 0, 0, 0.1666], ["Zn", "8i", 0, 0, 0.3349], ["Zn", "16m", 0, 0.2472, 0.4171]], "relaxed_in": "r²SCAN", "before_relaxation": {"source": "a calculated one from the Alexandria database", "space_group": "Fmmm", "cell": {"a": 7.515, "b": 9.223, "c": 15.79}, "sites": [["La", "8f", 0.25, 0.25, 0.25], ["La", "8g", 0.2406, 0, 0], ["Pd", "8i", 0, 0, 0.1664], ["Zn", "8i", 0, 0, 0.3347], ["Zn", "16m", 0, 0.2479, 0.4171]]}}, "values": {"formation_energy_eV_per_atom": -0.529, "energy_above_hull_meV_per_atom": 32, "cohesive_energy_eV_per_atom": 3.26, "band_gap_eV": 0.0, "states_at_fermi_level_per_eV_per_atom": 0.8, "unenhanced_sommerfeld_coefficient_mJ_per_K2_per_mol_of_atoms": 1.89, "density_g_per_cm3": 7.1, "volume_Å3_per_atom": 22.64, "magnetic_order": "none", "dimensions_of_bonding": 3, "is_polar": false, "nearest_neighbours_Å": {"Zn–Zn": 2.59, "Pd–Zn": 2.63, "La–Pd": 3.19, "La–Zn": 3.21}, "neighbours": {"La1": "8 Zn (4 at 3.24 and 4 at 3.25 Å), 4 Pd at 3.24 Å and 2 La at 3.83 Å", "La2": "2 Pd at 3.19 Å, 10 Zn (4 at 3.21, 2 at 3.26 and 4 at 3.27 Å) and 2 La at 3.68 and 3.99 Å", "Pd": "3 Zn (1 at 2.63 and 2 at 2.64 Å) and 6 La (2 at 3.19 and 4 at 3.24 Å)", "Zn1": "2 Zn at 2.59 Å, 1 Pd at 2.63 Å and 6 La (4 at 3.25 and 2 at 3.26 Å)", "Zn2": "2 Zn at 2.59 Å, 1 Pd at 2.64 Å and 6 La (2 at 3.21, 2 at 3.24 and 2 at 3.27 Å)"}, "lowest_mixture_of_other_formulas": [{"formula": "LaZn2", "space_group": "Imma", "share_of_atoms": 0.5, "formation_energy_eV_per_atom": -0.4, "structure_is_from": "the Materials Project"}, {"formula": "LaPdZn", "space_group": "Pnma", "share_of_atoms": 0.5, "formation_energy_eV_per_atom": -0.723, "structure_is_from": "the Materials Project"}], "energy_above_that_mixture_meV_per_atom": 32}, "notes_on_the_results": {"notes": ["Another structure of this formula, one from Alexandria in space group Pmm2, lies 11 meV per atom below the crystal. That structure has a formation energy of −0.540 eV per atom and 22.8 Å³ per atom, and is listed with 6 atoms in its primitive cell. On its own mesh of k-points, that structure's gap is zero in r²SCAN.", "No lower state came from starting with parallel or opposed spins."]}, "run_times": {"relaxation_and_ground_state": ["The learned potential PET-MAD, first guess at the structure, which DFT may not use (12 atoms): 11 s on 4 vCPUs (AMD EPYC).", "r²SCAN single point, 10 runs (12 atoms): from 12 s (36 k-points, spin-polarised) to 89 s (128 k-points, spin-polarised, light settings) on 4 vCPUs, summing to 6.3 min.", "r²SCAN single point, 7 runs: from 15 s (24 atoms, 64 k-points, spin-polarised, light settings) to 35 s (12 atoms, 128 k-points, spin-polarised, light settings) on 16 vCPUs, summing to 2.9 min.", "r²SCAN relaxation (12 atoms, 189 k-points, 5 steps): 17 s on 16 vCPUs (Intel Xeon).", "r²SCAN single point with band energies (12 atoms, 189 k-points, bands at 137 k-points): 12 s on 16 vCPUs (AMD EPYC).", "Together these used 80 vCPU-minutes."]}}